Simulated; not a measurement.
{"subject": "a clean grain boundary", "material": "W (bcc)", "boundary": "Σ11 (7 7 10)/(1 1 14)[1-10] asymmetric tilt boundary", "method": "Plane-wave PAW DFT in our DFT code, at 0 K, without vibrations or spin–orbit coupling. The cell is a periodic bicrystal of 114 atoms, with two equivalent boundaries about 13 Å apart. r²SCAN relaxed its atoms (to 0.01 eV/Å, from a shaken start in place of the program's test for saddles) and its third vector, with the other two held at r²SCAN's bulk lattice. The boundary's energy is the bicrystal's excess over the perfect crystal, on the same k-points in the plane. The work of separation is the energy to part one boundary into two faces in the same repeat, so it has no plastic work and no larger reconstruction. The faces are as the cut leaves them, and may keep part of the boundary. r²SCAN relaxed the faces on a coarser mesh, and their energy is on the bicrystal's. The values in PBEsol and RPBE are single points on r²SCAN's structures, scaled evenly to each method's own bulk volume. The bicrystal's mesh has 56 k-points, a Gaussian smearing of 0.15 eV is extrapolated to none, and the smooth cutoff's middle is 450 eV in r²SCAN, 450 eV in PBEsol and 450 eV in RPBE. The search for lower electronic states was on for these energies.", "search": "Potentials only proposed the structures. 1,122 trials, many with annealing, varied the grains' slide and the boundary's number of atoms, in repeats of up to 2 coincidence cells. Most ran on the learned potential NEP89, and the learned potential PET-MAD ranked the best. The first two searches, which were independent, ended on the same energy. r²SCAN relaxed 4 candidates, and this is the lowest that ended soundly, or the simplest within 0.003 J/m² plus 0.7% of it. The cut is the weakest that the potential found among 96 flat and wavy ones, with the two weakest compared in r²SCAN.", "lab_check": "This sort missed its lab check, of clean boundaries in metals. The median of three of our higher-energy boundaries stood for a polycrystal. The energies were measured hot, and ours are at 0 K. Works of separation are unchecked.", "our_tests": "These are of samples from all our crystals. Of 62 boundaries searched again, about three times as long and from other seeds, 4 fell by 3 to 5% in energy and no other by over 1%. In 30, grains 1.7 times as thick changed the energy by 1.3% on average (at most 6.5%), and the excess volume by 0.03 Å (10% of its mean). Relaxing 13 again, with no symmetry and the program's own tolerances and test for saddles, left 12 within 0.5%, while one grain of the other transformed. On six, VASP's r²SCAN was within 3% of our DFT code's in the work of separation, and in the energy within 4%, or 0.003 J/m² for a twin of 0.02.", "geometry": {"disorientation_deg": 50.5, "lower_grain's_directions": {"x": "[1-10]", "y": "[55-7]"}, "r²SCAN_lattice_constants_A": [3.169, 3.169, 3.169], "in_series": ["the misorientation of the (113) twin, on other planes through [1-10], at 19.5° (the plane's inclination to (113))"]}, "boundary_energy_J_m2": {"r²SCAN": 2.775, "PBEsol": 2.652, "RPBE": 2.463}, "work_of_separation_J_m2": {"r²SCAN": 5.34, "PBEsol": 5.54, "RPBE": 4.65}, "agreement": "The methods agree on the sign of the boundary's energy, and span 11% of r²SCAN's value. The methods agree on the sign of the work of separation, and span 17% of r²SCAN's value.", "r²SCAN_plain_faces": {"about": "r²SCAN relaxed the perfect crystal's slab, 14 Å thick or more and in its smallest repeat, at the flat cut on this plane that the potential found weakest. Where the grains' planes differ, it's the mean of their two slabs. The work to those faces is the work of that cleaving less the boundary's energy.", "work_of_cleaving_the_perfect_crystal_J_m2": 8.14, "work_of_separation_to_those_faces_J_m2": 5.36}, "r²SCAN_form": {"about": "A bond joins atoms within 3.83 Å. An atom is disturbed if its nearest shells, of twelve or more atoms, lie, as a root mean square, over a tenth of the shortest bond from their places in either grain. A hole's radius is the distance from its middle to the nearest nucleus. Counts are for one boundary.", "excess_volume_A3_per_A2": 0.32, "repeat_in_coincidence_cells": 1, "repeat's_area_A2": 70.7, "the_boundary's_plane_is": "no mirror or glide plane", "disturbed_atoms_per_nm2": 31.1, "net_bonds_missing_per_nm2": 12.7, "bonds_cut_in_separation_per_nm2": 58.0, "shortest_distances_A": {"bicrystal": {"W–W": 2.49}, "bulk": {"W–W": 2.74}}, "roomiest_hole's_radius_A": {"bicrystal": 2.33, "bulk": 1.77}}, "r²SCAN_sites": {"about": "The 12 most disturbed of the boundary's unlike sites, and then the bulk's.", "columns": ["element", "height_over_the_boundary_A", "in_each_repeat", "bonds", "shortest_bond_A", "mean_bond_A", "voronoi_volume_A3", "bader_charge_e"], "rows": [["W", 1.03, 1, 11, 2.49, 2.84, 16.4, -0.12], ["W", 0.23, 1, 12, 2.51, 2.86, 15.3, -0.2], ["W", 0.12, 1, 14, 2.74, 3.02, 17.6, -0.05], ["W", 0.37, 1, 15, 2.71, 3.14, 20.4, 0.28], ["W", -0.77, 1, 12, 2.6, 2.84, 15.7, -0.09], ["W", -1.01, 1, 13, 2.65, 2.97, 17.1, 0.02], ["W", -1.25, 1, 11, 2.49, 2.84, 16.4, -0.17], ["W", -1.12, 1, 13, 2.69, 3.04, 18.2, -0.12], ["W", 0.71, 1, 13, 2.65, 2.94, 16.8, 0.06], ["W", -0.41, 1, 14, 2.7, 2.96, 16.5, -0.01], ["W", 1.5, 1, 16, 2.61, 3.2, 19.6, 0.18], ["W", -1.82, 1, 13, 2.67, 2.91, 15.9, -0.09], ["W", "bulk", null, 14, 2.74, 2.93, 15.9, 0.0]]}, "r²SCAN_other_forms": [{"repeat_in_coincidence_cells": 2, "boundary_energy_J_m2": 2.802, "excess_volume_A3_per_A2": 0.28}, {"repeat_in_coincidence_cells": 1, "boundary_energy_J_m2": 2.807, "excess_volume_A3_per_A2": 0.33}], "r²SCAN_structure": {"about": "The relaxed bicrystal, in Cartesian Å. One boundary lies at z = 13.15, and the other at about -1.", "cell": [[4.482, 0.0, 0.0], [0.0, 15.766, 0.0], [0.0, -7.438, 26.303]], "atoms": ["W 1.12 14.06 0.00", "W 1.12 0.99 0.12", "W 3.36 7.62 0.24", "W 3.36 10.25 0.56", "W 1.12 3.61 0.82", "W 1.12 6.37 1.18", "W 3.36 12.88 1.25", "W 3.36 -0.14 1.27", "W 1.12 9.10 1.66", "W 3.36 2.49 1.84", "W 1.12 11.77 2.22", "W 3.36 5.27 2.38", "W 1.12 14.51 2.62", "W 3.36 7.98 2.83", "W 1.12 1.40 2.97", "W 3.36 10.65 3.31", "W 1.12 4.13 3.46", "W 3.36 13.40 3.78", "W 1.12 6.85 3.91", "W 3.36 0.32 4.13", "W 1.12 9.55 4.40", "W 3.36 3.00 4.56", "W 1.12 12.26 4.88", "W 3.36 5.73 5.03", "W 1.12 -0.79 5.30", "W 3.36 8.44 5.53", "W 1.12 1.90 5.70", "W 3.36 11.15 6.00", "W 1.12 4.61 6.15", "W 3.36 13.87 6.45", "W 1.12 7.33 6.62", "W 3.36 0.79 6.85", "W 1.12 10.04 7.12", "W 3.36 3.50 7.27", "W 1.12 12.76 7.59", "W 3.36 6.22 7.75", "W 1.12 -0.32 8.02", "W 3.36 8.92 8.24", "W 1.12 2.36 8.37", "W 3.36 11.64 8.69", "W 1.12 5.11 8.84", "W 3.36 -1.40 9.18", "W 1.12 7.78 9.32", "W 3.36 1.25 9.53", "W 1.12 10.50 9.77", "W 3.36 3.99 9.93", "W 1.12 -2.49 10.31", "W 3.36 6.67 10.49", "W 1.12 0.14 10.88", "W 1.12 2.88 10.90", "W 3.36 9.39 10.97", "W 3.36 12.16 11.33", "W 1.12 5.52 11.59", "W 1.12 8.15 11.91", "W 3.36 -0.99 12.03", "W 3.36 1.70 12.15", "W 1.12 11.02 12.38", "W 3.36 4.55 12.74", "W 1.12 -2.15 13.27", "W 1.12 2.54 13.38", "W 3.36 7.14 13.52", "W 3.36 11.32 13.86", "W 1.12 9.15 14.18", "W 1.12 4.96 14.40", "W 1.12 0.27 14.65", "W 3.36 2.63 14.76", "W 3.36 -1.93 14.90", "W 1.12 -4.14 15.35", "W 3.36 9.35 15.64", "W 1.12 7.18 15.83", "W 3.36 5.05 15.94", "W 1.12 2.76 16.24", "W 3.36 0.47 16.30", "W 1.12 -1.74 16.51", "W 3.36 -3.96 16.89", "W 1.12 9.57 17.20", "W 3.36 7.35 17.39", "W 1.12 5.14 17.56", "W 3.36 2.90 17.76", "W 1.12 0.65 17.92", "W 3.36 -1.57 18.12", "W 1.12 -3.79 18.45", "W 3.36 9.74 18.75", "W 1.12 7.51 18.98", "W 3.36 5.28 19.12", "W 1.12 3.05 19.33", "W 3.36 0.81 19.47", "W 1.12 -1.41 19.70", "W 3.36 -3.64 20.01", "W 1.12 9.90 20.33", "W 3.36 7.68 20.54", "W 1.12 5.42 20.69", "W 3.36 3.19 20.89", "W 1.12 0.98 21.06", "W 3.36 -1.24 21.26", "W 1.12 -3.48 21.56", "W 3.36 -5.70 21.94", "W 1.12 7.86 22.15", "W 3.36 5.57 22.22", "W 1.12 3.28 22.51", "W 3.36 1.14 22.63", "W 1.12 -1.03 22.82", "W 3.36 -3.30 23.10", "W 1.12 -5.50 23.55", "W 1.12 5.69 23.70", "W 3.36 8.06 23.80", "W 3.36 3.37 24.05", "W 3.36 -0.82 24.27", "W 1.12 -2.99 24.59", "W 1.12 1.19 24.93", "W 3.36 5.79 25.08", "W 3.36 -5.29 25.18", "W 1.12 3.78 25.72", "W 3.36 -2.69 26.07"]}, "notes_on_the_results": {"doubts": ["In r²SCAN the cleaved cell is spin-polarised."]}, "run_times": ["search for the boundary's low forms, on the learned potential NEP89 (in LAMMPS) and the learned potential PET-MAD, 2 runs: 386 to 423 s each on 16 vCPUs (Intel Xeon).", "r²SCAN relaxation of the bulk, in our DFT code (1 atoms): 18 s on 16 vCPUs (AMD EPYC).", "r²SCAN relaxation of one form of the boundary, with single points of it and of the perfect crystal, in our DFT code, 3 runs (114 to 116 atoms): 394 to 1,212 s each on 16 vCPUs (AMD EPYC, Intel Xeon).", "r²SCAN relaxation of one form of the boundary, with single points of it and of the perfect crystal, in our DFT code (230 atoms): 497 s on 32 vCPUs (AMD EPYC).", "r²SCAN single points of the bicrystal and the perfect crystal, in our DFT code, 2 runs (114 atoms): 1,679 to 2,352 s each on 32 vCPUs (AMD EPYC, Intel Xeon).", "search for the weakest cut, on the learned potential PET-MAD (114 atoms): 79 s on 16 vCPUs (AMD EPYC).", "r²SCAN relaxation and single point of the cleaved cell, in our DFT code, 2 runs (114 atoms): 3,856 to 4,086 s each on 32 vCPUs (AMD EPYC 9755, Intel Xeon).", "PBEsol relaxation of the bulk, in our DFT code (1 atoms): 13 s on 16 vCPUs (AMD EPYC).", "PBEsol single points of the bicrystal and the perfect crystal, in our DFT code, in which at least one calculation stopped for want of memory: 672 s on 16 vCPUs (AMD EPYC).", "PBEsol single points of the bicrystal and the perfect crystal, in our DFT code (114 atoms): 1,283 s on 32 vCPUs (AMD EPYC 9755).", "PBEsol single point of the cleaved cell, in our DFT code (114 atoms): 805 s on 32 vCPUs (AMD EPYC 9755).", "RPBE relaxation of the bulk, in our DFT code (1 atoms): 14 s on 16 vCPUs (AMD EPYC).", "RPBE single points of the bicrystal and the perfect crystal, in our DFT code, in which at least one calculation stopped for want of memory: 1,349 s on 16 vCPUs (AMD EPYC 9755).", "RPBE single points of the bicrystal and the perfect crystal, in our DFT code (114 atoms): 2,370 s on 32 vCPUs (AMD EPYC 9755).", "RPBE single point of the cleaved cell, in our DFT code (114 atoms): 715 s on 32 vCPUs (AMD EPYC 9755).", "r²SCAN single points of the bicrystal and the perfect crystal, in our DFT code, in which at least one calculation stopped for want of memory: 3,569 s on 32 vCPUs (AMD EPYC 9755).", "r²SCAN single points of the bicrystal and the perfect crystal, in our DFT code (230 atoms): 159 s on one H100.", "search for the perfect crystal's weakest flat cut, on the learned potential PET-MAD (63 atoms): 42 s on 8 vCPUs (Intel Xeon).", "r²SCAN relaxation and single point of the cleaved cell, in our DFT code, 2 runs (63 atoms): 1,153 to 2,932 s each on 16 vCPUs (AMD EPYC, Intel Xeon)."]}